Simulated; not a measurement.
{"formula": "Ag3Se2", "space_group": "P-42_1m", "property": "band gap", "method": {"name": "HSE06, without phonons or spin–orbit coupling", "program": "dft", "known_error": "In our tests HSE06 left no gap in two magnets that are measured to have one of about 1 eV or more."}, "notes": ["The calculation keeps the crystal's symmetry, so it could miss a gap that needs orbitals or charges to order, or atoms to pair."], "caution": "Some of these results are doubtful; see the notes after them.", "structure": {"cell": {"a": 6.972, "c": 4.74}, "sites": [["Ag", "2a", 0, 0, 0], ["Ag", "4e", 0.1492, 0.6492, 0.255], ["Se", "4e", 0.2703, 0.7703, 0.7452]], "relaxed_in": "r²SCAN", "starting_structure": "a guess, made by putting other elements into another crystal's structure, and relaxing or resizing it with learned potentials"}, "values": {"band_gap_eV": 0.0, "sizes_of_the_largest_moments_within_atomic_spheres_μB": {"Se": 0.25}}, "ground_state": {"method": "r²SCAN", "program": "dft", "energy_above_hull_meV_per_atom": 50, "band_gap_eV": 0.0, "magnetic_order": "ferromagnetic", "kind_of_order_is_decided_in_this_method": false}, "notes_on_the_results": {"notes": ["It isn't counted as a half-metal in HSE06: the majority spin has a gap of 0.58 eV, but the Fermi level lies at or beyond its lower edge.", "HSE06's run for the gap ends with other moments than the ground state's: the net moment per formula unit goes from 0.50 to 0.96 μB.", "The remaining notes are on the crystal's structure and ground state.", "The magnetic order is undecided, since the lowest states are too close to rank with confidence. DFT often gives a metal weak moments that the real one lacks, so this one's may not be real."]}, "run_times": {"this_property": ["HSE06 single point with band energies (10 atoms, 64 k-points, bands at 5 k-points, spin-polarised): 1.8 min on 16 vCPUs (AMD EPYC).", "PBEsol+U single point (10 atoms, 3×3×3 k-mesh, spin-polarised): 10 s on 4 vCPUs (Intel Xeon).", "HSE06 single point (10 atoms, 64 k-points, spin-polarised): 74 s on 16 vCPUs (AMD EPYC).", "Together these used 48 vCPU-minutes."]}}